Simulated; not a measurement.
{"formula": "Rb2AgVS4", "space_group": "Fddd", "property": "band gap", "method": {"name": "HSE06, without phonons or spin–orbit coupling, but for the values that name the coupling", "program": "dft", "known_error": "In our tests on nine compounds of Cu with an early transition metal, HSE06 was usually too wide, by 0.3 eV on average, and in two such oxides of Ag it was within 0.25."}, "notes": ["HSE06's band edges were sought on its k-mesh, at points where the ground state's bands lie at or near their edges, and where its own levels pointed to a narrower gap. So a place that symmetry doesn't fix is usually taken from those bands, and is only rough.", "Coordinates of k are in the reciprocal axes of the conventional cell."], "structure": {"origin_choice": 2, "cell": {"a": 5.784, "b": 13.261, "c": 22.892}, "sites": [["Rb", "16g", 0.125, 0.125, 0.4439], ["Ag", "8a", 0.125, 0.125, 0.125], ["V", "8b", 0.125, 0.125, 0.625], ["S", "32h", 0.0796, 0.2773, 0.9309]], "relaxed_in": "r²SCAN+rVV10", "starting_structure": "a measured one from the Crystallography Open Database"}, "values": {"band_gap_eV": 2.36, "gap_type": "indirect", "valence_top_at": "near k = (0.49, 0, 0.01)", "conduction_bottom_at": "Γ", "least_direct_gap_eV": 2.48, "least_direct_gap_at": "near k = (0.49, 0, 0.01)", "band_gap_with_spin_orbit_eV": 2.35}, "ground_state": {"method": "r²SCAN+rVV10", "program": "dft", "energy_above_hull_meV_per_atom": 0, "band_gap_eV": 1.57, "magnetic_order": "none"}, "notes_on_the_results": {"notes": ["The gap with spin–orbit coupling is HSE06's, less the 0.01 eV that the coupling takes from the gap in r²SCAN on this structure."]}, "run_times": {"this_property": ["HSE06 single point with band energies (16 atoms, 30 k-points, bands at 4 k-points): 31 s on 16 vCPUs (AMD EPYC).", "r²SCAN single point, 2 runs (16 atoms): 10 s (20 k-points) and 21 s (120 k-points) on 4 vCPUs (AMD EPYC).", "r²SCAN single point with band energies, 2 runs (16 atoms, 20 k-points): 20 s (bands at 30 k-points) and 21 s (bands at 43 k-points) on 16 vCPUs (Intel Xeon).", "r²SCAN single point with band energies (16 atoms, 20 k-points, bands at 16 k-points): 16 s on 4 vCPUs (AMD EPYC).", "r²SCAN+SOC single point with band energies (16 atoms, 20 k-points, with a search for the band edges over many further k-points): 16 s on 16 vCPUs (AMD EPYC).", "Together these used 27 vCPU-minutes.", "Of these, the runs added for a study of the band edges with spin–orbit coupling (methods run: r²SCAN, r²SCAN+SOC) used 18 vCPU-minutes.", "A calculation may also rest on runs that weren't added for it."]}}